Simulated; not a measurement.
{"formula": "EuMgGa3", "space_group": "I-4m2", "property": "optical response and colour of a metal", "method": {"name": "r²SCAN", "program": "dft", "known_error": "In our tests on 21 metals, its reflectance near 633 nm missed the measured one by 4 percentage points in the median, but by 19 to 28 in copper, TiN and AuAl₂, and in an earlier test by 38 in VN."}, "notes": ["The spectrum is that of independent particles, without local fields or spin–orbit coupling. The free electrons' damping isn't calculated, but taken as 0.1 eV. The transitions between bands are smeared by 0.1 eV, and their lifetimes, which would smooth peaks and dips, are left out.", "A reflectance is a flat surface's at normal incidence, and the colour is that of its mirror reflection in daylight. They and ε are means over polarisations. The film is free-standing and has that mean ε, and the sunlight is AM1.5G. The sphere is far smaller than the wavelength, and a value for a range is a mean over photon energy. The dip is the lowest clear local minimum from 390 to 750 nm, and its place is only rough.", "These are the figures of the magnetic order that is given, and can change much with that order. The plasma energy and colour can be far off if the moments are false. r²SCAN misplaces the f levels of Eu, so the transitions from or to them are unreliable.", "The lowest plasmon is taken as the first energy at which ε₁ rises through zero with an ε₂ under 2, or under 5 if that zero is sharp. The strongest peak of energy loss can lie far higher. Over 8 eV ε₁ often grazes zero, so the plasmon can be many eV wide, and another zero could have counted. Its energy hasn't been tested against measurement.", "The remaining notes are on the crystal's structure and ground state.", "r²SCAN puts Eu's filled 4f levels too high, which narrows the gap of a compound of divalent Eu or closes it, and its volume can be 5% too small.", "r²SCAN can choose the wrong magnetic order in a metal."], "caution": "The crystal's structure or ground state is in some doubt; see the notes after the results.", "values": {"unscreened_plasma_energy_of_free_electrons_eV": 3.89, "least_unscreened_plasma_energy_over_polarisations_eV": 2.97, "polarisation_of_plasmon_and_onset": "across c", "lowest_plasmon_eV": 13.11, "interband_onset_eV": null, "reflectance_percent": {"450 nm": 56, "550 nm": 55, "633 nm": 53, "650 nm": 53}, "permittivity_at_633_nm": {"ε1": 3.9, "ε2": 23}, "dip_in_reflectance": {"wavelength_nm": 690, "reflectance_percent": 53}, "interband_ε2": {"0.5 eV": 42, "0.75 eV": 45, "1 eV": 31, "1.25 eV": 27, "1.5 eV": 23, "2 eV": 23, "3 eV": 18, "5 eV": 6.0}, "colour_CIELAB": {"L*": 79, "a*": -1, "b*": -1, "C*": 1}, "sunlight_absorbed_by_an_opaque_piece_percent": 42, "daylight_through_a_10_nm_film_percent": 19, "width_of_hyperbolic_range_eV": 0.0, "absorption_of_a_small_sphere_in_water_um2_per_um3": {"400 to 700 nm": 12, "700 to 1350 nm": 5.5}, "mean_interband_ε2_from_800_to_2500_nm": 34}, "structure": {"cell": {"a": 4.306, "c": 11.328}, "sites": [["Eu", "2a", 0, 0, 0], ["Mg", "2c", 0, 0.5, 0.25], ["Ga", "2d", 0, 0.5, 0.75], ["Ga", "4e", 0, 0, 0.3905]], "relaxed_in": "r²SCAN", "starting_structure": "a calculated one from the Materials Project"}, "ground_state": {"method": "r²SCAN", "program": "dft", "energy_above_hull_meV_per_atom": 0, "magnetic_order": "ferromagnetic", "kind_of_order_is_decided_in_this_method": false}, "notes_on_the_results": {"notes": ["The free electrons' plasma energy is 3.89 eV (4.3 across c and 3.0 along c). The plasmon is given for light polarised across c, where the crystal conducts best. That polarisation's ε₁ first rises through zero at 1.34 eV, but with an ε₂ of 19 that is too damped to count as a plasmon. The lowest zero that is sharp, or has little loss, is the plasmon at 13.11 eV.", "Up to 8 eV, the mean ε₂ of the transitions between bands has a local peak of 48 at 0.6 eV. For light polarised across c, the ε₂ of the transitions between bands is already over 1 at 0.3 eV, the lowest energy that is looked at, so no onset is given. A clear window, in which it stays under 1 just above the plasmon, is looked for only where the plasmon lies under 5 eV.", "At 633 nm, by axis, ε is 7.1 + 20i across c and −2.6 + 27i along c. Depending on the polarisation, it reflects 50% across c and 60% along c, a contrast of 10 points.", "The absorption of a small sphere of it in water has no strong, clear peak between 0.5 and 5 eV, but rises to 79 μm² per μm³ by 5 eV. The sphere's plasmon needs ε₁ near −3.5 and a small ε₂.", "From 0.3 eV, the lowest energy that is looked at, to 1.33 eV, ε₁ is negative for one polarisation and positive for another, and that is the widest of several such stretches. But to count as hyperbolic it has to be larger in size than ε₂ in both, and no such range is 0.05 eV wide. Within that stretch it comes nearest at 0.70 eV, where ε is −14 + 50i across c and 16 + 54i along c.", "The remaining notes are on the crystal's structure and ground state.", "The magnetic order is undecided, since the lowest states are too close to rank with confidence."]}, "run_times": {"this_property": ["r²SCAN single point with independent-particle optics (5 atoms, 1,024 k-points, 80 bands, k·p interpolation between the k-points, spin-polarised): 2.9 min on 4 vCPUs (Intel Xeon)."]}}